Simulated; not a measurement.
{"material": "I4/m Hf₅Te₄(110) on R-3m PtCoO₂(0001)", "family": "joints between two conductors", "design": {"substrate": "PtCoO2", "film": "Hf5Te4", "fit": 1}, "method": "One abrupt interface between two stoichiometric slabs in vacuum, at 0 K, with the film strained to the substrate. Indices are on the axes of each space group's standard setting. Each crystal was relaxed beforehand in r²SCAN+rVV10 in VASP. The learned potential PET-MAD ranked its faces and endings, and with D3 chose the arrangement, and but for magnetic metals and some other magnets set the film's thinning and inner displacements and each slab's far face, which DFT holds as they are. r²SCAN+rVV10 in our DFT code (PAW, 480 eV, dipole correction) relaxed up to 6 Å on each side of the interface, and the same atoms of each slab alone, for up to three pairs of endings. The values are those of the pair with the highest work of separation less the cost of its two cuts, which is the potential's less what the bare slabs gain in DFT.", "check_against_measurements": {"summary": "The works were compared with published values for 30 pairs. The 6 pairs of solid elements, whose values rest on estimated surface energies, were 0.27 J/m² off (root mean square), but the 24 of a metal on a carbide, nitride or boride, mostly measured as liquid drops and then raised by 28% (the median by which the solid metals' calculated surface energies exceed their liquids' measured surface tensions), were 1.3 J/m² too high on average, and their differences hardly beat predicting none (1.15 against 1.26 J/m²). The work functions of 41 faces, nearly all of elements, were 0.31 eV off, and 0.11 eV too low on average. Works between other compounds, and the distance, are unchecked. About a fifth of the library was added after this comparison: most of its magnets, ordered alloys and semimetals, every crystal of over 24 atoms, and those with Pr, Nd or a noble gas.", "properties": {"work of separation": {"bar": "missed, with an error in a change of 1.18 J/m², against a bar of 0.45 and 1.44 for predicting no change", "least_change_taken_as_resolved": "1.45 J/m²"}, "contact potential": {"bar": "missed, with an error in a change of 0.41 eV, against a bar of 0.30 and 0.82 for predicting no change", "least_change_taken_as_resolved": "0.45 eV"}}}, "warnings": ["Nothing tests how far the two crystals would react in time, or whether this interface could be grown. Other faces, endings or oxygen contents can give very different values."], "substrate": {"formula": "PtCoO2", "space_group": "R-3m", "lattice_lengths_A": [2.815, 2.815, 17.819], "face": "(0001)", "cells_in_the_ending": 1, "outer_planes_before_relaxing": "Pt, O at 2.0 Å, Co at 3.0 Å", "on_the_relaxed_bare_face": "each element's outermost atom lies at a depth of 0.0 Å for Pt, 2.0 Å for O and 3.0 Å for Co", "bare_work_function_eV": 5.23}, "film": {"formula": "Hf5Te4", "space_group": "I4/m", "lattice_lengths_A": [10.664, 10.664, 3.773], "face": "(110)", "cells_in_the_ending": 1, "outer_planes_before_relaxing": "HfTe, Te at 0.8 Å, Hf at 2.1 Å, Hf at 2.5 Å", "on_the_relaxed_bare_face": "each element's outermost atom lies at a depth of 0.0 Å for Te and 0.4 Å for Hf", "note": "The lattice lengths are the unstrained crystal's, and the bare levels the strained film's.", "bare_work_function_eV": 3.55}, "fit": "4 cells of Hf₅Te₄(110) on 17 of PtCoO₂(0001), with [001] along [41-50], in 116.7 Å² and 208 atoms; the film is strained by +4.4% and −1.8% in the plane and −0.6% along its normal", "values": {"work_of_separation_J_per_m2": 3.78, "shortest_distance_across_A": 2.51, "contact_potential_eV": -1.68}, "standard_errors": {}, "definitions": {"work_of_separation_J_per_m2": "The energy to part the interface into two relaxed slabs, with the film still strained.", "shortest_distance_across_A": "The shortest distance between an atom of the substrate and one of the film.", "contact_potential_eV": "The film's work function less the substrate's, on the bare faces that join."}, "search": ["the learned potential PET-MAD, with D3's dispersion, relaxed 32 placings of 2 pairs of endings, and has a work of separation of 3.59 J/m² for this one", "PtCoO₂ ends, before relaxing and in one cell of its face, in Pt, O at 2.0 Å, Co at 3.0 Å", "Hf₅Te₄ ends, before relaxing and in one cell of its face, in HfTe, Te at 0.8 Å, Hf at 2.1 Å, Hf at 2.5 Å"], "other_endings": ["in the same DFT with PtCoO₂ ending in O, Co at 1.0 Å, O at 1.9 Å, which ranks 0.75 J/m² behind: contact potential −4.34 eV and work of separation 3.06 J/m², with a bare work function of 7.89 eV for PtCoO₂ and Hf–O nearest across (its joined cell's furthest atom, of Hf, moved 0.90 Å)"], "bonding": "shortest distance across 2.51 Å (Hf–Pt, the film's atom first); contacts within 1.17 times their covalent radii and 0.7 Å of both atoms' shortest: Hf–Pt 11.1 per nm² at 2.51–3.08 Å, Te–Pt 12.0 per nm² at 2.52–3.15 Å", "structure": {"cell_A": [[-1.408, 7.315, 0.0], [-15.484, -2.438, 0.0], [0.0, 0.0, 38.4]], "symbols": "O Co O Pt O Co O Pt O Co O Pt O Co O Pt O Co O Pt O Co O Pt O Co O Pt O Co O Pt O Co O Pt O Co O Pt O Co O Pt O Co O Pt O Co O Pt O Co O Pt O Co O Pt O Co O Pt O Co O Pt O Co O Pt O Co O Pt O Co O Pt O Co O Pt O Co O Pt O Co O Pt O Co O Pt O Co O Pt O Co O Pt O Co O Pt O Co O Pt O Co O Pt O Co O Pt O Co O Pt O Co O Pt O Co O Pt O Co O Pt Te Hf Te Hf Hf Hf Te Hf Te Te Hf Te Hf Hf Hf Te Hf Te Te Hf Te Hf Hf Hf Te Hf Te Te Hf Te Hf Hf Hf Te Hf Te Te Hf Te Hf Hf Hf Te Hf Te Te Hf Te Hf Hf Hf Te Hf Te Te Hf Te Hf Hf Hf Te Hf Te Te Hf Te Hf Hf Hf Te Hf Te", "substrate_atoms": 136, "positions_from_the_learned_potential_A": [[-12.67, 0.81, 6.93], [-14.08, 1.62, 7.8], [-15.48, 2.44, 8.8], [-15.48, 2.44, 10.77], [-15.48, 2.43, 12.78], [-12.68, 0.82, 13.73], [-14.08, 1.63, 14.74], [-14.09, 1.59, 16.88], [-14.07, 3.25, 6.93], [-15.48, 4.06, 7.8], [-16.89, 4.87, 8.8], [-1.41, 7.31, 10.77], [-16.89, 4.87, 12.77], [-14.08, 3.25, 13.74], [-15.49, 4.07, 14.71], [-15.37, 4.16, 16.89], [-9.85, 0.81, 6.93], [-11.26, 1.62, 7.8], [-12.67, 2.44, 8.8], [-12.67, 2.44, 10.77], [-12.68, 2.44, 12.77], [-9.86, 0.82, 13.72], [-11.26, 1.63, 14.65], [-11.31, 1.62, 16.87], [-11.26, 3.25, 6.93], [-12.67, 4.06, 7.8], [-14.08, 4.87, 8.8], [-14.08, 4.88, 10.77], [-14.09, 4.87, 12.76], [-11.27, 3.25, 13.71], [-12.67, 4.08, 14.63], [-12.72, 4.08, 16.8], [-11.26, -1.63, 6.93], [-12.67, -0.81, 7.8], [-14.08, -0.0, 8.8], [-14.08, -0.0, 10.77], [-14.08, 0.0, 12.77], [-11.27, -1.62, 13.7], [-12.67, -0.81, 14.65], [-12.68, -0.79, 16.87], [-7.04, 0.81, 6.93], [-8.44, 1.62, 7.8], [-9.85, 2.44, 8.8], [-9.85, 2.44, 10.77], [-9.84, 2.44, 12.76], [-7.03, 0.82, 13.74], [-8.44, 1.63, 14.71], [-8.48, 1.7, 16.77], [-8.44, 3.25, 6.93], [-9.85, 4.06, 7.8], [-11.26, 4.87, 8.8], [-11.26, 4.88, 10.77], [-11.25, 4.89, 12.76], [-8.44, 3.25, 13.74], [-9.86, 4.06, 14.67], [-9.94, 4.06, 16.82], [-9.85, 5.69, 6.93], [-9.85, -0.81, 7.8], [-11.26, -0.0, 8.8], [-11.26, -0.0, 10.77], [-11.27, 0.02, 12.76], [-9.85, 5.69, 13.72], [-9.87, -0.8, 14.64], [-9.87, -0.8, 16.78], [-4.22, 0.81, 6.93], [-5.63, 1.62, 7.8], [-7.04, 2.44, 8.8], [-7.04, 2.44, 10.77], [-7.04, 2.44, 12.78], [-4.23, 0.82, 13.73], [-5.63, 1.63, 14.74], [-5.64, 1.59, 16.96], [-5.63, 3.25, 6.93], [-7.04, 4.06, 7.8], [-8.44, 4.87, 8.8], [-8.45, 4.88, 10.77], [-8.45, 4.87, 12.77], [-5.64, 3.25, 13.75], [-7.05, 4.06, 14.73], [-7.0, 4.05, 16.88], [-7.04, 5.69, 6.93], [-7.04, -0.81, 7.8], [-8.44, -0.0, 8.8], [-8.45, -0.0, 10.77], [-8.44, 0.01, 12.77], [-7.04, 5.69, 13.73], [-7.03, -0.8, 14.69], [-7.16, -0.85, 16.81], [-1.41, 0.81, 6.93], [-2.81, 1.62, 7.8], [-4.22, 2.44, 8.8], [-4.22, 2.44, 10.77], [-4.23, 2.45, 12.77], [-1.41, 0.82, 13.72], [-2.82, 1.62, 14.67], [-2.86, 1.48, 16.87], [-2.81, 3.25, 6.93], [-4.22, 4.06, 7.8], [-5.63, 4.87, 8.8], [-5.63, 4.88, 10.77], [-5.64, 4.87, 12.77], [-2.82, 3.25, 13.73], [-4.23, 4.07, 14.66], [-4.26, 4.2, 16.85], [-4.22, 5.69, 6.93], [-5.63, 6.5, 7.8], [-5.63, -0.0, 8.8], [-5.63, -0.0, 10.77], [-5.64, 0.0, 12.77], [-4.23, 5.69, 13.71], [-5.64, 6.5, 14.63], [-5.83, 6.49, 16.8], [-14.07, -1.63, 6.93], [-15.48, -0.81, 7.8], [-1.41, 2.44, 8.8], [-1.41, 2.44, 10.77], [-1.4, 2.45, 12.77], [-14.08, -1.63, 13.73], [-15.47, -0.81, 14.71], [-15.56, -0.8, 16.79], [-15.48, 0.81, 6.93], [-1.41, 4.06, 7.8], [-2.81, 4.87, 8.8], [-2.82, 4.88, 10.77], [-2.81, 4.87, 12.76], [-15.48, 0.81, 13.74], [-1.4, 4.05, 14.71], [-1.42, 4.13, 16.78], [-1.41, 5.69, 6.93], [-2.81, 6.5, 7.8], [-2.81, -0.0, 8.8], [-2.82, -0.0, 10.77], [-2.82, 0.01, 12.76], [-1.4, 5.69, 13.73], [-2.81, 6.51, 14.64], [-2.74, 6.48, 16.77], [-5.59, 6.26, 31.47], [-11.19, 5.43, 31.02], [-7.99, 0.32, 30.75], [-5.41, 0.63, 29.41], [-11.32, 3.51, 28.86], [-9.14, 5.78, 28.49], [-6.51, 6.11, 27.19], [-3.32, 0.98, 26.52], [-8.85, 0.16, 26.41], [-4.67, 0.75, 23.96], [-10.2, -0.07, 23.84], [-9.09, 5.78, 23.33], [-6.46, 6.11, 21.82], [-11.68, 5.33, 21.44], [-7.97, 0.22, 21.13], [-5.5, 0.68, 19.57], [-4.36, 6.46, 18.85], [-9.86, 5.68, 18.97], [-12.28, -0.44, 31.47], [-2.4, 1.16, 31.02], [-16.08, 0.93, 30.75], [-13.5, 1.24, 29.41], [-3.93, 6.56, 28.86], [-0.34, 1.51, 28.49], [-13.2, -0.59, 27.19], [-11.42, 1.59, 26.52], [-1.46, 3.2, 26.41], [-12.77, 1.36, 23.96], [-2.81, 2.98, 23.84], [-15.77, -0.93, 23.28], [-13.13, -0.62, 21.79], [-2.91, 1.05, 21.46], [-0.67, 3.34, 21.15], [-13.73, 1.27, 19.57], [-11.18, -0.14, 18.94], [-0.98, 1.41, 19.14], [-4.89, 2.61, 31.47], [-10.49, 1.77, 31.02], [-8.69, 3.98, 30.75], [-6.11, 4.29, 29.41], [-10.62, -0.15, 28.86], [-8.44, 2.12, 28.49], [-5.81, 2.46, 27.19], [-4.03, 4.64, 26.52], [-9.55, 3.81, 26.41], [-5.38, 4.41, 23.96], [-10.9, 3.59, 23.84], [-8.39, 2.13, 23.24], [-5.74, 2.5, 21.83], [-11.0, 1.65, 21.49], [-8.78, 4.01, 21.1], [-6.3, 4.28, 19.53], [-3.69, 2.83, 18.95], [-9.02, 1.95, 19.22], [-12.98, 3.22, 31.47], [-3.1, 4.82, 31.02], [-16.78, 4.59, 30.75], [-14.21, 4.9, 29.41], [-3.23, 2.9, 28.86], [-1.05, 5.17, 28.49], [-13.9, 3.07, 27.19], [-12.12, 5.25, 26.52], [-2.16, 6.86, 26.41], [-13.47, 5.02, 23.96], [-3.51, 6.63, 23.84], [-1.0, 5.19, 23.3], [-13.85, 3.11, 21.83], [-3.61, 4.73, 21.47], [-16.8, 4.55, 21.1], [-14.32, 4.83, 19.45], [-11.66, 3.3, 18.97], [-1.78, 5.04, 19.13]], "relaxed_positions_A": [[-12.67, 0.81, 6.93], [-14.08, 1.62, 7.8], [-15.48, 2.44, 8.8], [-15.48, 2.44, 10.77], [-15.49, 2.43, 12.78], [-12.68, 0.81, 13.74], [-14.08, 1.62, 14.76], [-14.08, 1.59, 16.89], [-14.07, 3.25, 6.93], [-15.48, 4.06, 7.8], [-16.89, 4.87, 8.8], [-1.41, 7.31, 10.77], [-16.89, 4.87, 12.77], [-14.09, 3.25, 13.76], [-15.49, 4.07, 14.74], [-15.39, 4.14, 16.9], [-9.85, 0.81, 6.93], [-11.26, 1.62, 7.8], [-12.67, 2.44, 8.8], [-12.67, 2.44, 10.77], [-12.69, 2.44, 12.77], [-9.86, 0.82, 13.72], [-11.27, 1.63, 14.67], [-11.32, 1.62, 16.84], [-11.26, 3.25, 6.93], [-12.67, 4.06, 7.8], [-14.08, 4.87, 8.8], [-14.08, 4.88, 10.77], [-14.09, 4.86, 12.76], [-11.27, 3.25, 13.72], [-12.68, 4.08, 14.66], [-12.7, 4.12, 16.82], [-11.26, -1.63, 6.93], [-12.67, -0.81, 7.8], [-14.08, -0.0, 8.8], [-14.08, -0.0, 10.77], [-14.09, -0.0, 12.77], [-11.28, -1.62, 13.71], [-12.68, -0.81, 14.67], [-12.66, -0.79, 16.88], [-7.04, 0.81, 6.93], [-8.44, 1.62, 7.8], [-9.85, 2.44, 8.8], [-9.85, 2.44, 10.77], [-9.85, 2.45, 12.77], [-7.04, 0.81, 13.76], [-8.45, 1.63, 14.72], [-8.5, 1.7, 16.78], [-8.44, 3.25, 6.93], [-9.85, 4.06, 7.8], [-11.26, 4.87, 8.8], [-11.26, 4.88, 10.77], [-11.26, 4.88, 12.76], [-8.45, 3.25, 13.75], [-9.86, 4.06, 14.69], [-9.96, 4.08, 16.82], [-9.85, 5.69, 6.93], [-9.85, -0.81, 7.8], [-11.26, -0.0, 8.8], [-11.26, -0.0, 10.77], [-11.27, 0.02, 12.76], [-9.86, 5.69, 13.73], [-9.87, -0.81, 14.65], [-9.84, -0.77, 16.77], [-4.22, 0.81, 6.93], [-5.63, 1.62, 7.8], [-7.04, 2.44, 8.8], [-7.04, 2.44, 10.77], [-7.04, 2.44, 12.78], [-4.23, 0.82, 13.73], [-5.63, 1.63, 14.74], [-5.63, 1.59, 16.92], [-5.63, 3.25, 6.93], [-7.04, 4.06, 7.8], [-8.44, 4.87, 8.8], [-8.45, 4.88, 10.77], [-8.45, 4.87, 12.78], [-5.64, 3.25, 13.76], [-7.05, 4.06, 14.75], [-7.0, 4.05, 16.87], [-7.04, 5.69, 6.93], [-7.04, -0.81, 7.8], [-8.44, -0.0, 8.8], [-8.45, -0.0, 10.77], [-8.44, 0.01, 12.77], [-7.04, 5.69, 13.74], [-7.04, -0.81, 14.71], [-7.13, -0.84, 16.84], [-1.41, 0.81, 6.93], [-2.81, 1.62, 7.8], [-4.22, 2.44, 8.8], [-4.22, 2.44, 10.77], [-4.24, 2.45, 12.77], [-1.41, 0.81, 13.72], [-2.82, 1.61, 14.67], [-2.89, 1.48, 16.83], [-2.81, 3.25, 6.93], [-4.22, 4.06, 7.8], [-5.63, 4.87, 8.8], [-5.63, 4.88, 10.77], [-5.65, 4.87, 12.77], [-2.82, 3.25, 13.73], [-4.24, 4.07, 14.68], [-4.26, 4.19, 16.83], [-4.22, 5.69, 6.93], [-5.63, 6.5, 7.8], [-5.63, -0.0, 8.8], [-5.63, -0.0, 10.77], [-5.65, -0.0, 12.77], [-4.23, 5.69, 13.71], [-5.64, 6.51, 14.65], [-5.81, 6.48, 16.81], [-14.07, -1.63, 6.93], [-15.48, -0.81, 7.8], [-1.41, 2.44, 8.8], [-1.41, 2.44, 10.77], [-1.4, 2.45, 12.77], [-14.08, -1.63, 13.75], [-15.48, -0.82, 14.72], [-15.59, -0.82, 16.79], [-15.48, 0.81, 6.93], [-1.41, 4.06, 7.8], [-2.81, 4.87, 8.8], [-2.82, 4.88, 10.77], [-2.81, 4.87, 12.76], [-15.49, 0.81, 13.76], [-1.41, 4.05, 14.71], [-1.47, 4.1, 16.8], [-1.41, 5.69, 6.93], [-2.81, 6.5, 7.8], [-2.81, -0.0, 8.8], [-2.82, -0.0, 10.77], [-2.82, 0.01, 12.75], [-1.41, 5.69, 13.74], [-2.82, 6.51, 14.65], [-2.76, 6.49, 16.78], [-5.51, 6.25, 31.5], [-11.11, 5.42, 31.05], [-7.9, 0.31, 30.78], [-5.32, 0.62, 29.45], [-11.24, 3.5, 28.89], [-9.06, 5.77, 28.52], [-6.43, 6.1, 27.22], [-3.24, 0.97, 26.55], [-8.76, 0.15, 26.44], [-4.59, 0.74, 23.99], [-10.11, -0.08, 23.87], [-9.01, 5.77, 23.36], [-6.36, 6.11, 21.81], [-11.62, 5.3, 21.45], [-7.87, 0.19, 21.14], [-5.46, 0.67, 19.53], [-4.34, 6.47, 18.84], [-9.92, 5.62, 19.01], [-12.19, -0.45, 31.5], [-2.31, 1.15, 31.05], [-16.0, 0.92, 30.78], [-13.42, 1.23, 29.45], [-3.85, 6.55, 28.89], [-0.26, 1.5, 28.52], [-13.11, -0.6, 27.22], [-11.33, 1.58, 26.55], [-1.37, 3.2, 26.44], [-12.68, 1.35, 23.99], [-2.72, 2.97, 23.87], [-15.69, -0.93, 23.33], [-13.04, -0.63, 21.8], [-2.86, 1.06, 21.48], [-0.61, 3.33, 21.2], [-13.76, 1.21, 19.56], [-11.14, -0.16, 18.92], [-0.92, 1.37, 19.19], [-4.8, 2.6, 31.5], [-10.4, 1.76, 31.05], [-8.6, 3.97, 30.78], [-6.03, 4.28, 29.45], [-10.53, -0.16, 28.89], [-8.35, 2.11, 28.52], [-5.72, 2.45, 27.22], [-3.94, 4.63, 26.55], [-9.47, 3.8, 26.44], [-5.29, 4.4, 23.99], [-10.81, 3.58, 23.87], [-8.3, 2.11, 23.26], [-5.66, 2.49, 21.82], [-10.93, 1.65, 21.51], [-8.67, 4.0, 21.15], [-6.25, 4.27, 19.51], [-3.62, 2.84, 18.89], [-8.97, 1.94, 19.24], [-12.9, 3.21, 31.5], [-3.01, 4.81, 31.05], [-16.7, 4.58, 30.78], [-14.12, 4.89, 29.45], [-3.14, 2.89, 28.89], [-0.96, 5.16, 28.52], [-13.82, 3.06, 27.22], [-12.04, 5.24, 26.55], [-2.08, 6.85, 26.44], [-13.39, 5.01, 23.99], [-3.42, 6.62, 23.87], [-0.91, 5.18, 23.35], [-13.77, 3.1, 21.82], [-3.53, 4.72, 21.49], [-16.71, 4.54, 21.17], [-14.28, 4.82, 19.46], [-11.71, 3.23, 18.95], [-1.73, 5.06, 19.15]], "largest_force_eV_per_A": 0.042}, "run_times": ["structure search with the learned potential PET-MAD and D3 (208 atoms): 379 s on 16 vCPUs (AMD EPYC).", "r²SCAN+rVV10 relaxation of a slab in our DFT code, 5 runs (72 to 208 atoms): 214 to 2,280 s each on 16 vCPUs (Intel Xeon).", "r²SCAN+rVV10 single point of a slab in our DFT code, 5 runs (72 to 208 atoms): 172 to 909 s each on 16 vCPUs (Intel Xeon)."]}